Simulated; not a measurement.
{"formula": "Ca2Ir3Al9", "space_group": "Cmcm", "property": "surface energy and work function", "of": {"face": "(1 1 0)", "termination": "Al, with CaIr2Al5 at 0.79 Å beneath it as cut"}, "method": {"name": "r²SCAN on a slab", "program": "dft", "known_error": "In our r²SCAN tests, work functions were 0.2 eV too low on average and up to 0.7 (37 faces of 16 crystals), and five elements' mean surface energies within 21% of measurement; compounds' are untested."}, "notes": ["The surface stress is rough: in our test on one face of a metal, it went from 0.8 to 1.9 N/m with the mesh and the thickness.", "The slab is bare and stoichiometric. A learned potential (PET-OMat) chose its cut and starting positions, from which r²SCAN relaxed it. A reconstruction may have been missed, and no other thickness was tried.", "The values leave out spin–orbit coupling."], "values": {"surface_energy_J_per_m2": 1.59, "work_function_eV": 4.33, "tensile_surface_stress_averaged_over_directions_N_per_m": 2.3, "outer_atoms_move_out_from_slab_middle_A": {"Al": -0.14}}, "structure": {"cell": {"a": 12.945, "b": 7.586, "c": 9.606}, "sites": [["Ca", "8g", 0.161, 0.167, 0.25], ["Ir", "4a", 0, 0, 0], ["Ir", "8e", 0.3285, 0, 0], ["Al", "4c", 0, 0.8692, 0.25], ["Al", "8f", 0, 0.3345, 0.0438], ["Al", "8g", 0.1056, 0.5588, 0.25], ["Al", "16h", 0.1665, 0.1687, 0.5697]], "relaxed_in": "r²SCAN", "starting_structure": "a measured one from the Crystallography Open Database", "slab": {"atoms": 56, "thickness_A": 13.1, "surface_cell": {"a": 7.5, "b": 9.61, "gamma": 90.0}}}, "ground_state": {"method": "r²SCAN", "program": "dft", "energy_above_hull_meV_per_atom": 0, "magnetic_order": "none"}, "notes_on_the_results": {"notes": ["The cut breaks 25.0 Al–Al (2.65 to 3.24 Å), 11.1 Ir–Al (2.59 to 2.60 Å) and 8.3 Ca–Al (3.06 to 3.09 Å) bonds per nm², for the two new faces together."]}, "run_times": {"this_property": ["The learned potential PET-OMat, first guess at the structure, which DFT may not use (28 atoms): 10 s on 4 vCPUs (Intel Xeon).", "The learned potential PET-OMat, screening and relaxations of candidate slabs, 4 runs: from 1.7 min (at most 112 atoms, 1 face) to 7.6 min (at most 112 atoms, 12 faces) on 16 vCPUs (AMD EPYC), summing to 14 min.", "r²SCAN relaxation in a fixed cell, 3 runs (56 atoms, cell with vacuum): from 35 s (20 k-points, 4 steps) to 64 s (25 k-points, 6 steps) on 16 vCPUs (AMD EPYC), summing to 2.5 min.", "r²SCAN single point (56 atoms, 64 k-points, cell with vacuum): 6 s on one H100 GPU.", "r²SCAN single point, 3 runs: from 18 s (28 atoms, 448 k-points) to 76 s (56 atoms, 48 k-points, cell with vacuum) on 16 vCPUs (AMD EPYC), summing to 2.2 min.", "r²SCAN single point, 2 runs: 2.5 min (56 atoms, 48 k-points, cell with vacuum) and 4.4 min (28 atoms, 528 k-points) on 4 vCPUs.", "Together these used 5.4 vCPU-hours and 6 s of an H100.", "These runs were for 3 cuts of its faces together."]}}